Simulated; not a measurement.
{"formula": "Cu4ZnFeGe2S8", "space_group": "Amm2", "property": "relaxed structure and formation energy", "method": {"name": "r²SCAN", "program": "dft", "known_error": "On compounds other than oxides and halides in our tests, it missed measured formation enthalpies by 0.06 eV per atom and volumes by 1.6% on average. Its competing phases and elements may have used one too. Put on one zero, their energies agreed within 0.13 meV per atom in nine of ten, but about one magnetic run in fifty ended in another state."}, "notes": ["A learned potential took the relaxation's first steps, and DFT finished it. No distortion of lower symmetry was looked for, except any that an order of spins or orbitals brings, so the crystal may be unstable against one.", "The hull is built from a list of measured and predicted phases of these elements, in the same method. Most of those were relaxed by a learned potential and then loosely by DFT, which in a few left the potential's cell as it was.", "In our tests the cohesive energies of 22 transition metals missed by 0.4 eV per atom on average, and a compound carries its elements' errors in proportion.", "A label such as Ge1 counts that element's sites, in the structure's order.", "Our list of phases has no other structure of this formula, so none was compared.", "The relaxed crystal is itself among the listed phases, one from the Materials Project.", "r²SCAN can choose the wrong magnetic order, or give one to a crystal that really has none."], "caution": "Some of these results are doubtful; see the notes after them.", "structure": {"cell": {"a": 7.487, "b": 7.488, "c": 10.534}, "sites": [["Cu", "8f", 0.2512, 0.2492, 0], ["Zn", "2a", 0, 0, 0.2499], ["Fe", "2b", 0.5, 0, 0.7504], ["Ge", "2a", 0, 0, 0.7513], ["Ge", "2b", 0.5, 0, 0.2488], ["S", "4c", 0.2459, 0, 0.8761], ["S", "4c", 0.258, 0, 0.3769], ["S", "4d", 0, 0.2422, 0.6224], ["S", "4e", 0.5, 0.2457, 0.1248]], "relaxed_in": "r²SCAN", "before_relaxation": {"source": "a calculated one from the Materials Project", "space_group": "Amm2", "cell": {"a": 7.544, "b": 7.54, "c": 10.621}, "sites": [["Cu", "8f", 0.2507, 0.2493, 0], ["Zn", "2a", 0, 0, 0.2502], ["Fe", "2b", 0.5, 0, 0.7502], ["Ge", "2a", 0, 0, 0.7516], ["Ge", "2b", 0.5, 0, 0.2485], ["S", "4c", 0.2508, 0, 0.8758], ["S", "4c", 0.2573, 0, 0.3779], ["S", "4d", 0, 0.2435, 0.6215], ["S", "4e", 0.5, 0.2499, 0.1251]]}}, "values": {"formation_energy_eV_per_atom": -0.517, "energy_above_hull_meV_per_atom": 2, "cohesive_energy_eV_per_atom": 3.84, "band_gap_eV": 0.88, "density_g_per_cm3": 4.37, "volume_Å3_per_atom": 18.46, "magnetic_order": "antiferromagnetic", "kind_of_order_is_decided_in_this_method": true, "net_moment_μB_per_formula_unit": 0.0, "dimensions_of_bonding": 3, "is_polar": true, "nearest_neighbours_Å": {"Ge–S": 2.26, "Cu–S": 2.28, "Fe–S": 2.32, "Zn–S": 2.35}, "neighbours": {"Cu": "4 S at 2.28 Å [CuS₄ tetrahedron]", "Zn": "4 S at 2.35 Å [ZnS₄ tetrahedron]", "Fe": "4 S at 2.32 Å [FeS₄ tetrahedron]", "Ge1 and Ge2": "4 S at 2.26 to 2.27 Å [GeS₄ tetrahedron]", "S1 and S4": "1 Ge at 2.26 Å, 2 Cu at 2.28 Å and 1 Fe at 2.32 Å", "S2 and S3": "1 Ge at 2.26 to 2.27 Å, 2 Cu at 2.28 Å and 1 Zn at 2.35 Å"}, "shortest_distances_of_other_pairs_Å": {"Cu–Ge": 3.72, "Cu–Fe": 3.72, "Cu–Cu": 3.73, "Cu–Zn": 3.74, "Zn–Ge": 3.74, "Fe–Ge": 3.74}, "lowest_mixture_of_other_formulas": [{"formula": "Cu2FeGeS4", "space_group": "I-42m", "share_of_atoms": 0.5, "formation_energy_eV_per_atom": -0.471, "structure_is_from": "the Materials Project"}, {"formula": "Cu2ZnGeS4", "space_group": "I-4", "share_of_atoms": 0.5, "formation_energy_eV_per_atom": -0.566, "structure_is_from": "our own calculations"}], "energy_above_that_mixture_meV_per_atom": 2}, "notes_on_the_results": {"notes": ["Through its 4 S, Cu shares corners with 4 Cu (Cu–S–Cu 110 to 111°), 2 Zn, 2 Fe and 4 Ge. Through its 4 S, Zn shares corners with 8 Cu and 4 Ge. Through its 4 S, Fe shares corners with 8 Cu and 4 Ge. Through its 4 S, each Ge shares corners with 8 Cu, 2 Zn and 2 Fe.", "The formation energy is relative to fcc Cu, hcp Zn, ferromagnetic bcc Fe, diamond Ge and orthorhombic S₈.", "Whether the band gap is direct is left open, since the calculated cell, of 32 atoms, is nearly 4 copies of a smaller one, whose bands it folds together.", "Without a U, the gap in r²SCAN of a compound with moments on an open d shell can be several times too narrow."]}, "run_times": {"relaxation_and_ground_state": ["r²SCAN single point, 5 runs (16 atoms): from 18 s (60 k-points, light settings) to 38 s (36 k-points, spin-polarised) on 4 vCPUs (AMD EPYC), summing to 2.5 min.", "r²SCAN single point, 7 runs (spin-polarised): from 26 s (32 atoms, 32 k-points, light settings) to 92 s (32 atoms, 64 k-points) on 16 vCPUs (AMD EPYC), summing to 4.3 min.", "r²SCAN relaxation (16 atoms, 60 k-points, spin-polarised, 5 steps): 19 s on 16 vCPUs (AMD EPYC).", "r²SCAN single point with band energies, 4 runs (32 atoms, 64 k-points, spin-polarised): from 1.7 min (bands at 10 k-points) to 4.4 min (bands at 58 k-points) on 16 vCPUs, summing to 11 min.", "Together these used 4.4 vCPU-hours."]}}